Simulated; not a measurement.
{"formula": "SrPt3Bi3", "space_group": "P6_3/m", "property": "orbital make-up of the electronic states", "method": {"name": "r²SCAN+rVV10, with Löwdin's projections of the states", "program": "our DFT code", "known_error": "In our tests on 61 crystals, our DFT code and VASP agreed within 0.05 eV on a centre and 1 point on a share nine times in ten, but another choice of orbitals often changes a share by 10 to 60% of itself, and typically moves a centre by 0.1 eV, or by 0.3 for an early metal's d and 0.7 for a metal's p."}, "notes": ["Our DFT code projects the states on free atoms' orbitals, made orthogonal by Löwdin's method, and our own script averages over energy, so counts and shares are approximate.", "A shell's centre is the mean energy of the middle 80% of its filled states, over all its element's atoms, and its marks are the means around their 10% and 90% points. Its count includes its share of the bonds, so a formally empty shell has one too.", "Energies are from the Fermi level, and states are counted down to −12 eV, or −17 for Bi 6s and Bi 6p. A shell may have gaps between its marks, so its centre is a mean and needn't be a level. Weight in a distant band can pull a mark far out, and the centre too.", "Densities of states are of both spins, and are converged to about 5%, except beside narrow peaks and in dips. Those at the Fermi level are averaged over about 0.1 eV, so beside a steep edge they take in its tail.", "The rest of the states lies in shells that aren't named, such as most elements' outer s, or in no orbital, as between the atoms. Most metals' empty p shells aren't projected on, so their neighbours' counts and shares take in part of that weight.", "The empty d shell of Sr is projected on for the shares, and not for the counts.", "The d shell of Sr is wide enough to take in part of the neighbours' states, so its weight at the Fermi level can be too high.", "These states are calculated without spin–orbit coupling, which would split Bi 6p and Pt 5d."], "structure": {"cell": {"a": 9.324, "c": 4.705}, "sites": [["Sr", "2c", "1/3", "2/3", 0.25], ["Pt", "6h", 0.4495, 0.0546, 0.25], ["Bi", "6h", 0.3045, 0.2584, 0.25]], "relaxed_in": "r²SCAN+rVV10", "starting_structure": "a calculated one from the Alexandria database"}, "values": {"filled_shells": {"Pt 5d": {"electrons_per_atom": 9.2, "centre_eV": -3.12, "lower_mark_eV": -4.8, "upper_mark_eV": -1.6}, "Bi 6s": {"electrons_per_atom": 1.9, "centre_eV": -11.03, "lower_mark_eV": -12.4, "upper_mark_eV": -4.6}, "Bi 6p": {"electrons_per_atom": 3.2, "centre_eV": -3.33, "lower_mark_eV": -5.9, "upper_mark_eV": -0.5}}, "states_at_the_fermi_level_per_eV_per_atom": 0.71, "mean_states_per_eV_per_atom_in_ranges_from_the_fermi_level": {"−1.5 to 0 eV": 0.51, "−0.3 to 0 eV": 0.56, "0 to 0.3 eV": 0.68, "0 to 1.5 eV": 0.4}, "shares_at_the_fermi_level_percent": {"Bi 6p": 52, "Pt 5d": 26, "Sr 4d": 8, "Bi 6s": 3, "the rest": 11}, "states_at_the_fermi_level_per_eV_per_atom_of_its_element": {"Sr 4d": 0.42, "Pt 5d": 0.43, "Bi 6s": 0.054, "Bi 6p": 0.86}}, "ground_state": {"method": "r²SCAN+rVV10", "program": "our DFT code", "energy_above_hull_meV_per_atom": 68, "magnetic_order": "none"}, "notes_on_the_results": {"notes": ["Within 1.5 eV of the Fermi level the density of states, per eV and atom and averaged over about 0.1 eV, is highest (0.72) at +0.05 eV. Within 1.5 eV of the Fermi level it is lowest (0.16) at +0.80 eV."]}, "run_times": {"this_property": ["Our DFT code, r²SCAN+rVV10 single point with density of states, 2 runs (14 atoms, 200 k-points, 896-point k-mesh for the density of states): 22 to 63 s each on 16 vCPUs.", "Of these, the runs added for the analysis of the shells (methods run: r²SCAN+rVV10) used 5.9 vCPU-minutes.", "Of these, the runs added for the analysis of the Fermi level (methods run: r²SCAN+rVV10) used 17 vCPU-minutes.", "A calculation may also rest on runs that weren't added for it."]}}